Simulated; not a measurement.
{"step": "CH2C(CH)CH2* → CH2C(CH)CH* + H*", "face": "RuAl(110)", "about": "Part of a network of reactions for the thermal atomic layer deposition of RuAl on itself. The slab was cut from the crystal at rev-vdW-DF2's lattice (a = 2.993 Å), and is 6.3 Å thick, with its lowest 50% of atoms held and Al and Ru outermost. In rev-vdW-DF2 its surface energy is 42% above that of the lowest face that was tried, (100), at chemical potentials midway between those of the film's equilibria with its two neighbouring solids. In rev-vdW-DF2's tests of this slab with Cl, CO and an adatom, a finer k-mesh than the energies' moved an energy of adsorption by up to 0.007 eV (0.4%), a wider cell (where the site was the same) by 0.01 eV (0.6%), and more held layers by 0.05 eV (2.7%), where the percentages are of those energies' mean size. The clean slab has no moment in rev-vdW-DF2, but r²SCAN+rVV10 has a magnetic state that is 1 meV an atom lower, which isn't used.", "method": "Plane-wave PAW DFT in our DFT code. rev-vdW-DF2 made the structures and vibrations, from starts that learned potentials proposed, and r²SCAN+rVV10, optB88-vdW and RPBE are single points on those structures. optB88-vdW is close kin to rev-vdW-DF2, so their agreement shows little, and RPBE has no dispersion, so it binds large fragments too weakly. A star marks what is adsorbed. Each fragment is alone in its cell on a clean face, where a film that grows is crowded and rough. Energies are electronic, with no zero-point energy unless they say so. The slab is Al32Ru32, with its lowest 32 atoms held, in a cell of 1.01 nm² by 22.5 Å, with a dipole correction. Its k-mesh is 2×2 shifted for structures and 3×3 for energies, which are extrapolated from a Gaussian smearing of 0.2 eV. Each energy had a search for lower electronic states. rev-vdW-DF2's also tested for a magnet, and the other methods have spin only where it found one. Wavenumbers are with the slab held still, so by the reduced mass the stretch of a bond to one of its atoms is too low, by up to about half where that atom is much the lighter. Reactants and products are each at their lowest found, and apart, from runs that aren't among those timed here. Atoms count as bonded within 1.22 times the sum of their covalent radii plus 0.1 Å, and hollows of different stacking aren't told apart.", "search": "The learned potential PET-MAD began 18 scans and 40 guesses with the bonds half made, and refined the lowest, which it also tried at 24 other places. Another learned potential climbed from 32 copies of the lowest tops. DFT tried 2 of the lowest paths, and a lower one may exist. Moves between sites and conformers are taken to be faster than the step. One calculator jumped between all these structures, which is the likely cause of any warning on its trajectory's energy.", "known_errors": ["Against 15 barriers of small molecules on Ru, Rh, Ir and NiAl, derived from measurements (three are those of functionals that match molecular beams, one of them RPBE), the mean absolute error was 0.41 eV (46% of the mean size) in rev-vdW-DF2, 0.50 (55%) in r²SCAN+rVV10, 0.35 (39%) in optB88-vdW and 0.16 (18%) in RPBE. On average rev-vdW-DF2 put the 7 from the gas 0.56 eV (77%) too low, the 5 splittings on the surface 0.29 eV (31%) too low and the 3 recombinations 0.28 eV (22%) too high. In rev-vdW-DF2, 29 differences between them of over 0.2 eV (0.87 on average) were 58% off, and 86% had the right sign. So rev-vdW-DF2 missed our pass mark (0.2 eV and 25%, with differences under 50% off and 85% right in sign). RPBE met it. Trends between faces are barely tested. No measured case had a halogen, a precursor or a large ligand, or was on Mo or a silicide.", "A random 162 steps were searched again on PET-MAD alone, about three times as hard and from another seed. In rev-vdW-DF2 its top was over 0.1 eV lower (about 14% of a typical barrier) in 24, and that much higher in 11. Only 10 of the lower ones were converged saddles that lead to the products, and those were at most 0.5 eV lower.", "As a test of the program alone, VASP made r²SCAN+rVV10 single points on the same structures for 1099 steps of smaller fragments without spin. Its barriers differed from our DFT code's by a mean 0.004 eV (0.6% of their mean size), and by at most 0.03."], "outcome": "The top is a saddle that was converged on DFT's forces, with a negative curvature along its mode. DFT relaxations from its two sides gave the structures before and after it. Those could stop at 0.05 eV/Å, so either may be a shelf and no true minimum.", "top_above_the_reactants_eV": {"rev-vdW-DF2": 0.59, "r²SCAN+rVV10": 0.56, "optB88-vdW": 0.67, "RPBE": 0.67, "range": "0.11 eV, 18% of their mean size (0.11 eV without RPBE)"}, "reaction_energy_eV": {"rev-vdW-DF2": 0.08, "r²SCAN+rVV10": -0.03, "optB88-vdW": 0.16, "RPBE": 0.16, "range": "0.19 eV, 177% of their mean size (0.19 eV without RPBE)", "signs": "too near zero to tell"}, "rates": {"about": "By transition-state theory, at kT/h over the highest in free energy of the top and the two sides, with no tunnelling, diffusion or count of equivalent paths. Where two fragments meet, a constant is per site, and is to be multiplied by both coverages. The adsorbate's atoms vibrate harmonically on a rigid slab, with imaginary modes and those under 50 cm⁻¹ raised to that, which understates the entropy of what is loosely bound.", "°C": [200, 300, 400], "forward": {"rev-vdW-DF2_zero_point_change_to_the_top_eV": -0.15, "rev-vdW-DF2_prefactor_over_the_top_at_300_°C_per_s": "5.3e+12", "log10_rate_constant_per_s": {"rev-vdW-DF2": [8.0, 8.9, 9.5], "r²SCAN+rVV10": [8.3, 9.1, 9.7], "optB88-vdW": [7.1, 8.1, 8.9], "RPBE": [7.1, 8.1, 8.9], "range": [1.2, 1.0, 0.8], "range_without_RPBE": [1.2, 1.0, 0.8]}}, "backward": {"rev-vdW-DF2_zero_point_change_to_the_top_eV": 0.01, "rev-vdW-DF2_prefactor_over_the_top_at_300_°C_per_s": "8.0e+12", "log10_rate_constant_per_s": {"rev-vdW-DF2": [7.4, 8.4, 9.1], "r²SCAN+rVV10": [6.5, 7.7, 8.5], "optB88-vdW": [7.3, 8.3, 9.1], "RPBE": [7.4, 8.4, 9.1], "range": [0.9, 0.7, 0.6], "range_without_RPBE": [0.9, 0.7, 0.6]}}}, "in_rev-vdW-DF2": {"apart": {"CH2C(CH)CH2*": "C to 2 Ru; C to 1 Al and 1 Ru (×2); C to 1 Ru", "CH2C(CH)CH*": "C to 1 Al and 2 Ru (×2); C to 1 Al and 1 Ru; C to 1 Ru", "H*": "H to 2 Ru"}, "along_the_path": {"before": {"eV_against_the_top_on_the_structures_mesh": -0.56, "parting_C7–H9_Å": 1.11, "bonded": "C to 2 Ru; C to 1 Al and 1 Ru (×2); C to 1 Ru"}, "top": {"eV_against_the_top_on_the_structures_mesh": 0.0, "parting_C7–H9_Å": 1.61, "bonded": "C to 1 Al and 2 Ru (×2); C to 1 Al and 1 Ru; C to 1 Ru; H to 1 Ru"}, "after": {"eV_against_the_top_on_the_structures_mesh": -0.59, "parting_C7–H9_Å": 2.84, "bonded": "C to 1 Al and 2 Ru (×2); C to 1 Al and 1 Ru; C to 1 Ru; H to 1 Al and 2 Ru"}}, "at_the_top": {"bonds_to_the_slab_Å": {"C1–Ru(s)": [2.02, 2.2], "C1–Al(s)": [2.5], "C3–Ru(s)": [2.23], "C3–Al(s)": [2.24], "C4–Ru(s)": [2.26], "C7–Al(s)": [2.03], "C7–Ru(s)": [2.17, 2.42], "H9–Ru(s)": [1.66]}, "own_bonds_Å": {"C1–H2": 1.1, "C1–C3": 1.46, "C3–C4": 1.44, "C4–H5": 1.09, "C4–H6": 1.1, "C3–C7": 1.58, "C7–H8": 1.1}, "bader_charge_e": -1.26, "bader_charges_e": {"C1": -0.38, "H2": 0.04, "C3": -0.2, "C4": -0.17, "H5": 0.05, "H6": 0.02, "C7": -0.63, "H8": 0.07, "H9": -0.07}, "work_function_eV": {"clean": 4.91, "with_it": 4.45}, "d_band_centre_of_the_bonded_atoms_when_clean_eV": -0.83, "largest_move_of_a_slab_atom_Å": 0.33, "wavenumbers_cm-1": "846i 193 215 272 315 396 445 478 537 545 555 662 692 708 810 900 951 1020 1072 1166 1235 1422 1849 2934 2982 2998 3078", "structure_Å": "C1 0.00 0.00 1.59; H2 0.56 -0.46 2.42; C3 -0.39 1.39 1.78; C4 0.70 2.21 2.25; H5 1.44 1.75 2.91; H6 0.54 3.27 2.43; C7 -1.81 2.01 1.45; H8 -2.42 1.93 2.35; H9 -1.37 3.55 1.58; Al(s) -1.23 1.12 -0.28; Ru(s) -0.36 -1.27 0.05; Ru(s) 1.26 1.25 0.28; Ru(s) -2.07 3.67 0.08; Ru(s) -3.68 1.26 0.10"}}, "run_times": ["a search for a fragment's poses with the learned potential PET-MAD (73 atoms): 541 s on 16 vCPUs (Intel Xeon).", "a search for a step's saddles with the learned potential PET-MAD (73 atoms): 909 s on 16 vCPUs (Intel Xeon).", "rev-vdW-DF2 search for a saddle and its ends in our DFT code, with the learned potential PET-MAD choosing the steps (73 atoms): 408 s on 16 vCPUs (Intel Xeon).", "rev-vdW-DF2 relaxation of a slab in our DFT code (64 atoms): 22 s on 16 vCPUs (AMD EPYC).", "rev-vdW-DF2 single point on a slab in our DFT code, with a search for lower electronic states, 3 runs (64 to 73 atoms): 40 to 566 s each on 16 vCPUs (AMD EPYC, Intel Xeon).", "r²SCAN+rVV10 single point on a slab in our DFT code, with a search for lower electronic states, 2 runs (64 to 73 atoms): 60 to 105 s each on 16 vCPUs (AMD EPYC).", "optB88-vdW single point on a slab in our DFT code, with a search for lower electronic states, 2 runs (64 to 73 atoms): 44 to 61 s each on 16 vCPUs (Intel Xeon).", "RPBE single point on a slab in our DFT code, with a search for lower electronic states, 2 runs (64 to 73 atoms): 22 to 78 s each on 16 vCPUs (Intel Xeon).", "searches for saddles and their ends with a learned potential, and not DFT (73 atoms): 9 s on one shared H100.", "rev-vdW-DF2 force constants of an adsorbate by finite differences in our DFT code, 2 runs (73 atoms): 177 to 214 s each on 16 vCPUs (AMD EPYC)."]}